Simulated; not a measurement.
{"formula": "Ti2Zn2Sn", "space_group": "Cmmm", "property": "electric field gradients and quadrupole couplings", "method": {"name": "r²SCAN", "program": "dft", "known_error": "In our tests on 74 crystals, none a known magnet or with a U, 83 quadrupole couplings lay typically 10% from the measured ones, but small ones can be far off, and in four salts with nearly degenerate d orbitals Fe's Mössbauer splittings were mostly 1.6 to 3 times too large."}, "notes": ["The gradients are for atoms at rest. Vzz is the tensor's principal value of largest size. A coupling is the size of eQVzz/h, for the isotope's tabulated quadrupole moment Q (Stone, IAEA, INDC(NDS)-0833, 2021).", "Spin–orbit coupling is left out, which can move the gradients at and beside Sn. In our tests it moved some heavy elements' by next to nothing, and Bi's in Bi₂Se₃ by over half.", "The gradients are those of the magnetic state, whose order, uneven filling of the orbitals or slight distortion can give a site a gradient or an asymmetry that the structure's symmetry forbids. Where it makes a site's atoms differ, the largest is given. An NQR line leaves out the hyperfine field of that order, which would split it."], "caution": "Some of these results are doubtful; see the notes after them.", "structure": {"cell": {"a": 4.199, "b": 13.03, "c": 3.022}, "sites": [["Ti", "4i", 0, 0.1164, 0], ["Zn", "4j", 0, 0.2956, 0.5], ["Sn", "2c", 0.5, 0, 0.5]], "relaxed_in": "r²SCAN", "starting_structure": "a calculated one from the Alexandria database"}, "values": {"sites": {"Ti": {"Vzz_1e21_V_per_m2": -3.53, "asymmetry": 0.73, "isotope": "49Ti", "quadrupole_coupling_size_MHz": 21.1, "highest_NQR_line_MHz": 4.27}, "Zn": {"Vzz_1e21_V_per_m2": -3.58, "asymmetry": 0.53, "Vzz_axis": "along a", "isotope": "67Zn", "quadrupole_coupling_size_MHz": 10.6, "highest_NQR_line_MHz": 3.02}, "Sn": {"Vzz_1e21_V_per_m2": 12.8, "asymmetry": 0.91}}}, "ground_state": {"method": "r²SCAN", "program": "dft", "energy_above_hull_meV_per_atom": 79, "magnetic_order": "antiferromagnetic", "kind_of_order_is_decided_in_this_method": false}, "notes_on_the_results": {"notes": ["At Ti and Sn, a coarser mesh of k-points may change the gradient by up to a quarter, or by 0.04 × 10²¹ V/m² where it is small.", "Where the asymmetry is near 1, Vzz's sign and axis say little.", "The remaining notes are on the crystal's structure and ground state.", "The magnetic order is undecided, since the lowest states are too close to rank with confidence. DFT often gives a metal weak moments that the real one lacks, so this one's may not be real."]}, "run_times": {"this_property": ["r²SCAN single point with electric field gradients, 2 runs (10 atoms, spin-polarised): 50 s (1,144 k-points) and 99 s (2,268 k-points) on 16 vCPUs (AMD EPYC)."]}}